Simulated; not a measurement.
{"formula": "MnGeP2", "space_group": "I-42d", "property": "the band gap in LAK, TASK, mTASK or HLE17, semilocal stand-ins for a hybrid", "method": {"name": "a meta-GGA made for gaps, starting from the crystal as relaxed in r²SCAN", "program": "VASP 6.6.1", "settings": {"functional": "mTASK"}, "run_in": "mTASK", "in_general": "Each meta-GGA is self-consistent on the ground state's structure and magnetic order, without spin–orbit coupling. Against measured gaps, our mean signed errors for s–p semiconductors and for insulators over 4.5 eV were: TASK +0.1 and −0.5 eV, mTASK +0.4 and +0.5, LAK −0.2 and −2.4, HLE17 −0.3 and −1.7, and r²SCAN −0.6 and −2.5. All were low for oxides with empty d shells, and TASK averaged −0.7 in oxides and fluorides. VASP gives the levels, and our own scripts find the band edges. Any check in GPAW calls Libxc through a wrapper of our own for LAK and HLE17, and makes some of its PAW files afresh."}, "structure": {"cell": {"a": 5.578, "c": 10.585}, "sites": [["Mn", "4a", 0, 0, 0], ["Ge", "4b", 0, 0, 0.5], ["P", "8d", 0.2631, 0.25, 0.125]], "relaxed_in": "r²SCAN", "starting_structure": "a calculated one from the Alexandria database"}, "values": {"band_gap_in_mTASK_in_eV": 1.9, "excess_of_the_least_direct_gap_over_the_band_gap_in_mTASK_in_eV": 0.5}, "notes_on_the_results": {"notes": ["Band gap in mTASK, by VASP, on the structure and in the magnetic order that r²SCAN gave: 1.90 eV, indirect, from Γ to the zone-boundary point k = (0, 0, 1). The least direct gap is 2.40 eV, at a point near k = (0.24, 0.05, 1). Here k is in the reciprocal axes of the conventional cell.", "Band gap in r²SCAN itself, by our DFT code in the ground state: 1.11 eV, indirect, from Γ to the zone-boundary point k = (0, 0, 1).", "Moments within atomic spheres in mTASK: Mn 4.20 μB (r²SCAN has 3.91)."]}, "run_times": {"this_calculation": ["VASP, mTASK ground state and band-edge search, including its r²SCAN start (8 atoms, 75 k-points, spin-polarised): 8.1 min on 16 vCPUs (Intel Xeon)."]}}